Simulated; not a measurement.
{"stack_from_the_bottom_up": "Al3Sc(111) | 4 atomic planes of TiN(001) | Al3Sc(111)", "subject": "The electrical resistance and the adhesion of a thin crystalline layer between two conductors, as at the floor of a via in a chip's wiring.", "series": ["Conductors on both sides of 4 atomic planes of TiN(001) (what changes is the conductor, and with it the match of the lattices)", "Films of TiN(001) between two crystals of Al3Sc(111) (what changes is the film's thickness)", "Liners between two crystals of Al3Sc(111) (what changes is the liner, which is one sheet, a film of about 1 nm, or a few such films)"], "method": {"structure": "Plane-wave PAW r²SCAN in our DFT code, at 0 K, with a smooth cutoff centred on 510 eV and no spin–orbit coupling. The slab has 200 atoms and 88 Å², with vacuum beyond it and a dipole correction. Its crystals share one plane lattice, at which each bulk was relaxed along the normal. Each lead's outer planes keep that bulk's spacing, and the upper ones move as one block. The rest was relaxed with 10 k-points in the plane and 0.2 eV of Gaussian smearing, without spin.", "search": "The learned potentials PET-MAD-XS and PET-MAD proposed forms, in 495 relaxations and short anneals. Those varied each crystal's translation and twin, and the number of each lead's atoms at its face (by whole formula units), which come from or go to its bulk. 2 of 2 independent searches ended within 0.01 J/m² of PET-MAD's lowest. r²SCAN relaxed 7 forms, and the lowest that kept both leads' crystals whole is given. The faces, their terminations and orientation, and the repeat were chosen, and not searched. The interfaces were kept sharp, so mixing and reaction weren't tried.", "resistance": "Landauer transmission at zero bias between two semi-infinite perfect crystals, from plane-wave PAW DFT in our DFT code, in r²SCAN, PBEsol and LAK (the meta-GGA of Lebeda, Aschebrock and Kümmel), all on one structure. The junction's potential comes from a slab of 296 atoms, with about 15 Å or more of each crystal, k-points that span 38 Å or more, a Gaussian smearing of 0.1 eV and no search for lower electronic states. Each crystal's potential comes from a bulk run of its own. The plane waves fade out smoothly around 510 eV in r²SCAN, 480 eV in PBEsol and 570 eV in LAK. The conductance per area, G, is averaged over the electrons' energies at 300 K, with the atoms at rest, and is summed over 50 inequivalent k-points in r²SCAN, on a fixed mesh of 16×6. With G₁ and G₂ the perfect crystals' ballistic conductances, the specific resistance is 1/G − (1/G₁ + 1/G₂)/2, a formula that takes the arriving electrons' directions to be randomised. 1 fΩ m² is 10⁻¹⁵ Ω m².", "adhesion": "The work of adhesion parts two materials. A bare lead is left with a perfect, pure face, for which any atoms come from or go to its bulk, and a film stays on its other side. The stack has the same layers from both ends, so only its upper side was parted. Each half keeps the stack's plane lattice, and was shaken and relaxed by r²SCAN, with no search for reconstructions. The energies are single points with 22 k-points and 0.15 eV of smearing, extrapolated to none, each with a search for lower electronic states, which tries other magnetic orders in r²SCAN only. PBEsol and RPBE use r²SCAN's structures, scaled evenly to their own mean volume of the two leads."}, "checks_and_errors": {"resistance": "This method missed its lab check. On sharp joins of 27 pairs of elemental metals, the main method differed from the resistances measured in cold, mostly sputtered multilayers by a factor of 1.8 on average, with 16 too high, and several off by over threefold. A magnet counted by a quarter of the sum of its two spins' resistances. Without the 4 pairs that mix most in those samples the mean factor was 1.6. Where two pairs' measurements differ by over 75%, it ordered them rightly 83% of the time. Through a layer of h-BN it was many orders of magnitude under the one measurement, whose transferred sheet may not have been in clean contact. We found no usable measurement for a conducting liner, a residue or a compound's join. As a second code, SIESTA with TBtrans repeated 88 of our smaller junctions in PBEsol, on the same structures and by the same formula. Of those, 53 had a liner or residue, and 81 were drawn at random. It gave no result on 2 more. It hadn't finished 2 more. Our DFT code's whole resistance differed from SIESTA's by a median 1.9%, and by at most 17%.", "adhesion": "Works of adhesion missed our lab check, on 12 similar pairs, nearly all with Cu. Clean cells at 0 K differed from the measurements, most of which were made hot, by 99% of their size on average (10 too high).", "our_tests_of_these_stacks": "In 12 stacks, longer leads with refined k-points moved the resistance by under 4%, but by 9% through graphene. In eight, denser k-points moved the work by under 1%. Relaxing 4 Å more of each lead moved the work by up to 3%, and the resistance by up to 4% in six joins and by 5, 9 and 21% through three crystalline films. In 11 such stacks drawn at random, a search of twice the effort from another seed found a form over 0.01 J/m² lower once, by 0.08 J/m². The match matters more: Mo(001) | TiN(001) | Mo(001) had about three times the resistance and twice the adhesion with Mo[100] along TiN[110], atom for atom, as with their cube axes aligned, at 8:9 cells. ", "limits": "The film has no vacancies or grain boundaries, and its atoms are at rest, so it lacks a real film's own resistivity, and its resistance needn't rise with its thickness. A real liner is often amorphous, off its formula or oxidised. A small repeat has no widely spaced misfit dislocations, and fixes the crystals' orientation and strain."}, "layers_in_r²SCAN": {"lower Al3Sc": {"crystal": "L12", "surface_cells": 3, "principal_strains_in_the_plane_percent": [1.2, -0.1], "strain_along_the_normal_percent": -0.2}, "TiN": {"crystal": "rock salt", "surface_cells": 10, "principal_strains_in_the_plane_percent": [0.2, -2.3], "height_from_its_lowest_atom_to_its_highest_A": 6.64, "mean_and_largest_distance_of_an_atom_from_its_crystal's_site_A": [0.06, 0.15], "least_angle_between_its_closest_rows_of_metal_atoms_and_those_of_the_crystal_below_deg": 0}, "upper Al3Sc": {"crystal": "L12", "surface_cells": 3, "principal_strains_in_the_plane_percent": [1.2, -0.1], "strain_along_the_normal_percent": -0.2, "least_angle_between_its_closest_rows_of_metal_atoms_and_those_of_the_crystal_below_deg": 0, "orientation": "the lower lead's"}, "atoms_added_to_the_lower_and_the_upper_lead's_perfect_face": [0, 0]}, "resistance": {"by_method": {"r²SCAN": {"specific_resistance_fOhm_m2": 4.63, "conductance_per_fOhm_m2": 0.1545, "perfect_crystal's_ballistic_conductance_per_fOhm_m2": 0.542, "percent_of_channels_reflected": 71.5, "change_in_the_resistance_on_every_other_k_point_percent": 4.4}, "PBEsol": {"specific_resistance_fOhm_m2": 4.53, "conductance_per_fOhm_m2": 0.1571, "perfect_crystal's_ballistic_conductance_per_fOhm_m2": 0.546, "percent_of_channels_reflected": 71.2, "program's_estimate_of_the_k_sum's_error_in_the_conductance_percent": 0.7}, "LAK": {"specific_resistance_fOhm_m2": 4.76, "conductance_per_fOhm_m2": 0.1513, "perfect_crystal's_ballistic_conductance_per_fOhm_m2": 0.542, "percent_of_channels_reflected": 72.1, "change_in_the_resistance_on_every_other_k_point_percent": 4.2}}, "range_across_methods_as_percent_of_their_mean": 5.0, "what_it_adds_to_a_via_of_10_by_10_nm_in_r²SCAN_ohm": 46.3}, "adhesion": {"TiN | upper Al3Sc": {"work_of_adhesion_J_m2": {"r²SCAN": 1.31, "PBEsol": 1.47, "RPBE": 0.9}, "work_functions_of_the_parted_faces_in_r²SCAN_eV": {"lower half": 2.73, "upper half": 4.31}}}, "other_low_forms": [{"r²SCAN_energy_over_the_given_form_J_m2": 0.006, "r²SCAN_specific_resistance_fOhm_m2": 4.73}], "with_copper_for_comparison": {"Cu(111) | 4 atomic planes of TiN(001) | Cu(111)": {"specific_resistance_fOhm_m2": {"r²SCAN": 2.28, "PBEsol": 2.24, "LAK": 2.31}, "work_of_adhesion_J_m2": {"r²SCAN": 1.35, "PBEsol": 1.46, "RPBE": 0.74}}}, "bonds_and_charges_in_r²SCAN": {"lower Al3Sc | TiN": {"spacing_of_the_two_first_layers_A": 2.56, "their_ranges_of_heights_A": [0.76, 0.26], "pairs_of_the_two_materials": {"Al-N": {"shortest_A": 2.08, "within_2.3_A": {"per_nm2": 2.3, "mean_A": 2.11}}, "Al-Ti": {"shortest_A": 2.81, "within_3.19_A": {"per_nm2": 18.2, "mean_A": 2.95}}, "Sc-N": {"shortest_A": 2.35, "within_2.59_A": {"per_nm2": 2.3, "mean_A": 2.39}}, "Sc-Ti": {"shortest_A": 3.02, "within_3.48_A": {"per_nm2": 9.1, "mean_A": 3.16}}}, "atoms_at_the_interface": {"lower Al3Sc": {"Al": {"atoms": 9, "mean_bader_charge_e": -0.38}, "Sc": {"atoms": 3, "mean_bader_charge_e": 1.35}}, "TiN": {"Ti": {"atoms": 10, "mean_bader_charge_e": 1.73}, "N": {"atoms": 10, "mean_bader_charge_e": -1.82}}}}, "TiN | upper Al3Sc": {"spacing_of_the_two_first_layers_A": 2.56, "their_ranges_of_heights_A": [0.26, 0.77], "pairs_of_the_two_materials": {"N-Al": {"shortest_A": 2.08, "within_2.3_A": {"per_nm2": 2.3, "mean_A": 2.11}}, "N-Sc": {"shortest_A": 2.35, "within_2.59_A": {"per_nm2": 2.3, "mean_A": 2.39}}, "Ti-Al": {"shortest_A": 2.81, "within_3.19_A": {"per_nm2": 18.2, "mean_A": 2.95}}, "Ti-Sc": {"shortest_A": 3.02, "within_3.48_A": {"per_nm2": 9.1, "mean_A": 3.16}}}, "atoms_at_the_interface": {"TiN": {"Ti": {"atoms": 10, "mean_bader_charge_e": 1.73}, "N": {"atoms": 10, "mean_bader_charge_e": -1.82}}, "upper Al3Sc": {"Al": {"atoms": 9, "mean_bader_charge_e": -0.38}, "Sc": {"atoms": 3, "mean_bader_charge_e": 1.35}}}}, "the leads' deeper relaxed planes": {"lower Al3Sc": {"Al": {"atoms": 18, "mean_bader_charge_e": -0.43}, "Sc": {"atoms": 6, "mean_bader_charge_e": 1.28}}, "upper Al3Sc": {"Al": {"atoms": 18, "mean_bader_charge_e": -0.43}, "Sc": {"atoms": 6, "mean_bader_charge_e": 1.28}}}, "net_bader_charge_e_per_nm2": {"lower Al3Sc": 1.0, "TiN": -2.0, "upper Al3Sc": 1.0}}, "structure": {"about": "The relaxed slab. Its first 24 atoms and its next 24 are perfect crystal, which the lower and the upper lead continue.", "cell_A": [[5.848, 0.0, 0.0], [-2.924, 14.9978, 0.0], [0.0, 0.0, 44.0]], "atoms_A": [["Al", -1.462, 9.168, 8.855], ["Al", 1.462, 14.167, 8.855], ["Al", 1.462, 4.169, 8.855], ["Al", 2.924, 6.668, 8.855], ["Al", 0.0, 11.667, 8.855], ["Al", 0.0, 1.669, 8.855], ["Al", 1.462, 9.168, 8.855], ["Al", -1.462, 14.167, 8.855], ["Al", 4.386, 4.169, 8.855], ["Sc", 0.0, 6.668, 8.855], ["Sc", 2.924, 11.667, 8.855], ["Sc", 2.924, 1.669, 8.855], ["Al", 1.462, 10.835, 6.5], ["Al", 1.462, 0.836, 6.5], ["Al", 4.386, 5.836, 6.5], ["Al", 0.0, 8.335, 6.5], ["Al", 2.924, 13.334, 6.5], ["Al", 2.924, 3.336, 6.5], ["Al", -1.462, 10.835, 6.5], ["Al", 4.386, 0.836, 6.5], ["Al", 1.462, 5.836, 6.5], ["Sc", 2.924, 8.335, 6.5], ["Sc", 0.0, 13.334, 6.5], ["Sc", 0.0, 3.336, 6.5], ["Sc", 1.47, 1.695, 34.661], ["Sc", 4.394, 6.694, 34.661], ["Sc", 1.47, 11.694, 34.661], ["Al", 2.932, 4.195, 34.661], ["Al", 0.008, 9.194, 34.661], ["Al", 2.932, 14.193, 34.661], ["Al", 4.394, 1.695, 34.661], ["Al", 1.47, 6.694, 34.661], ["Al", -1.454, 11.694, 34.661], ["Al", 0.008, 4.195, 34.661], ["Al", 2.932, 9.194, 34.661], ["Al", 0.008, 14.193, 34.661], ["Sc", 4.394, 0.028, 37.016], ["Sc", 1.47, 5.027, 37.016], ["Sc", -1.454, 10.027, 37.016], ["Al", 0.008, 2.528, 37.016], ["Al", 2.932, 7.527, 37.016], ["Al", 0.008, 12.526, 37.016], ["Al", 1.47, 0.028, 37.016], ["Al", 4.394, 5.027, 37.016], ["Al", 1.47, 10.027, 37.016], ["Al", 2.932, 2.528, 37.016], ["Al", 0.008, 7.527, 37.016], ["Al", 2.932, 12.526, 37.016], ["Al", 1.479, 4.067, 15.877], ["Al", -1.416, 9.269, 16.031], ["Al", 1.554, 14.209, 15.692], ["Al", 0.005, 1.657, 15.947], ["Al", 2.927, 6.55, 16.456], ["Al", 0.004, 11.942, 16.381], ["Al", 4.377, 4.069, 15.877], ["Al", 1.422, 9.273, 16.028], ["Al", -1.547, 14.21, 15.691], ["Sc", 2.928, 1.499, 15.998], ["Sc", 0.004, 6.615, 16.145], ["Sc", 2.928, 11.836, 16.083], ["Al", 4.383, 5.837, 13.658], ["Al", 1.463, 10.815, 13.639], ["Al", 1.462, 0.851, 13.54], ["Al", 2.927, 3.322, 13.612], ["Al", 0.003, 8.336, 13.708], ["Al", 2.927, 13.282, 13.521], ["Al", 1.471, 5.837, 13.659], ["Al", -1.457, 10.815, 13.639], ["Al", 4.391, 0.851, 13.54], ["Sc", 0.004, 3.358, 13.496], ["Sc", 2.927, 8.32, 13.663], ["Sc", 0.003, 13.289, 13.517], ["Al", 1.465, 7.505, 11.252], ["Al", -1.464, 12.482, 11.201], ["Al", 4.385, 2.51, 11.191], ["Al", 0.002, 5.036, 11.228], ["Al", 2.926, 9.995, 11.263], ["Al", 2.925, 0.003, 11.2], ["Al", -1.461, 7.505, 11.252], ["Al", 1.468, 12.482, 11.2], ["Al", 1.467, 2.51, 11.19], ["Sc", 2.925, 5.007, 11.256], ["Sc", 0.002, 9.985, 11.266], ["Sc", 0.001, 0.001, 11.214], ["Ti", -1.466, 13.946, 18.49], ["Ti", 1.476, 13.94, 18.486], ["Ti", -1.459, 10.846, 18.625], ["Ti", 1.467, 10.848, 18.623], ["Ti", -1.448, 7.964, 18.645], ["Ti", 1.457, 7.965, 18.651], ["Ti", 4.395, 4.933, 18.597], ["Ti", 1.46, 4.928, 18.601], ["Ti", 4.42, 1.981, 18.591], ["Ti", 1.435, 1.981, 18.584], ["N", 0.005, 12.41, 18.47], ["N", 2.928, 12.36, 18.452], ["N", 0.003, 9.424, 18.701], ["N", 2.929, 9.394, 18.673], ["N", 0.003, 6.453, 18.487], ["N", 2.929, 6.449, 18.534], ["N", 0.004, 3.454, 18.631], ["N", 2.928, 3.455, 18.621], ["N", 0.004, 0.429, 18.6], ["N", 2.928, 0.51, 18.439], ["Ti", 0.005, 12.427, 20.622], ["Ti", 2.927, 12.426, 20.619], ["Ti", 0.002, 9.434, 20.76], ["Ti", 2.93, 9.428, 20.747], ["Ti", 0.002, 6.437, 20.676], ["Ti", 2.93, 6.436, 20.685], ["Ti", 0.003, 3.443, 20.708], ["Ti", 2.928, 3.445, 20.69], ["Ti", 0.003, 0.423, 20.653], ["Ti", 2.928, 0.429, 20.6], ["N", 1.468, 10.931, 20.719], ["N", -1.46, 10.934, 20.72], ["N", 1.463, 7.929, 20.729], ["N", -1.456, 7.931, 20.742], ["N", 1.463, 4.94, 20.68], ["N", 4.393, 4.942, 20.682], ["N", 1.468, 1.931, 20.672], ["N", 4.387, 1.931, 20.673], ["N", -1.456, 13.927, 20.598], ["N", 1.463, 13.926, 20.6], ["Ti", 1.467, 10.936, 22.898], ["Ti", -1.459, 10.935, 22.896], ["Ti", 1.467, 7.941, 22.865], ["Ti", -1.459, 7.936, 22.918], ["Ti", 1.467, 4.922, 22.809], ["Ti", 4.39, 4.92, 22.827], ["Ti", 1.468, 1.928, 22.841], ["Ti", 4.387, 1.929, 22.832], ["Ti", -1.456, 13.928, 22.757], ["Ti", 1.464, 13.934, 22.77], ["N", 2.93, 9.436, 22.918], ["N", 0.002, 9.435, 22.92], ["N", 2.931, 6.434, 22.844], ["N", 0.001, 6.433, 22.845], ["N", 2.925, 3.423, 22.835], ["N", 0.006, 3.424, 22.836], ["N", 2.925, 0.434, 22.776], ["N", 0.006, 0.435, 22.788], ["N", 0.006, 12.428, 22.797], ["N", 2.926, 12.431, 22.798], ["Ti", 2.918, 9.423, 25.032], ["Ti", 0.012, 9.416, 25.028], ["Ti", 2.898, 6.383, 24.926], ["Ti", 0.035, 6.383, 24.933], ["Ti", 2.923, 3.431, 24.92], ["Ti", 0.01, 3.437, 24.916], ["Ti", 2.917, 0.401, 24.872], ["Ti", 0.013, 0.4, 24.866], ["Ti", 0.005, 12.517, 24.892], ["Ti", 2.927, 12.515, 24.894], ["N", -1.458, 7.854, 25.079], ["N", 1.466, 7.935, 24.918], ["N", 4.39, 4.909, 24.895], ["N", 1.466, 4.91, 24.886], ["N", 4.388, 1.915, 24.982], ["N", 1.467, 1.911, 25.03], ["N", 1.465, 13.969, 24.844], ["N", -1.458, 13.939, 24.817], ["N", 1.466, 11.002, 25.065], ["N", -1.459, 10.952, 25.047], ["Al", -0.009, 4.3, 27.638], ["Al", -0.038, 14.094, 27.485], ["Al", 2.839, 9.155, 27.826], ["Al", 1.465, 6.71, 27.569], ["Al", 4.39, 1.816, 27.061], ["Al", -1.459, 11.422, 27.136], ["Al", 2.941, 4.299, 27.638], ["Al", 2.972, 14.091, 27.489], ["Al", 0.094, 9.154, 27.827], ["Sc", 4.39, 6.87, 27.517], ["Sc", 1.466, 1.751, 27.372], ["Sc", 1.466, 11.528, 27.434], ["Al", 2.935, 2.529, 29.858], ["Al", 2.931, 12.548, 29.878], ["Al", 0.008, 7.514, 29.976], ["Al", 4.391, 5.044, 29.904], ["Al", 1.467, 0.029, 29.808], ["Al", 1.467, 10.081, 29.996], ["Al", -0.001, 2.529, 29.857], ["Al", 0.003, 12.548, 29.878], ["Al", 2.927, 7.514, 29.976], ["Sc", 1.466, 5.007, 30.021], ["Sc", 4.391, 0.045, 29.853], ["Sc", -1.457, 10.074, 30.0], ["Al", 0.005, 0.86, 32.264], ["Al", 0.01, 10.881, 32.316], ["Al", 2.933, 5.855, 32.326], ["Al", 1.468, 3.329, 32.288], ["Al", 1.468, 13.367, 32.253], ["Al", -1.456, 8.362, 32.317], ["Al", 2.931, 0.859, 32.264], ["Al", 2.926, 10.881, 32.316], ["Al", 0.003, 5.855, 32.326], ["Sc", 4.392, 3.358, 32.26], ["Sc", -1.456, 13.378, 32.25], ["Sc", 1.468, 8.363, 32.302]]}, "run_times": ["r²SCAN relaxation of a bulk crystal, in our DFT code (4 atoms): 11 s on 16 vCPUs (AMD EPYC).", "r²SCAN relaxation of a bulk crystal, in our DFT code (2 atoms): 6 s on 8 vCPUs (AMD EPYC).", "r²SCAN relaxation of the bulk crystals on their common plane lattice, in our DFT code (4 atoms): 111 s on 16 vCPUs (AMD EPYC).", "search for the stack's forms with the learned potentials PET-MAD-XS and PET-MAD, 2 runs (200 atoms): 1,819 to 2,090 s each on 16 vCPUs (AMD EPYC).", "r²SCAN relaxation of the stack, in our DFT code, 7 runs (196 to 200 atoms): 31 to 49 s each on one H200.", "r²SCAN single point of a strained bulk crystal, in our DFT code (4 atoms): 110 s on 16 vCPUs (AMD EPYC).", "r²SCAN single point, in our DFT code, 4 runs (60 to 200 atoms): 32 to 106 s each on one H200.", "r²SCAN relaxation of one of the parted halves, in our DFT code, 2 runs (60 to 140 atoms): 12 to 19 s each on one H200.", "PBEsol relaxation of a bulk crystal, in our DFT code (4 atoms): 15 s on 16 vCPUs (AMD EPYC).", "PBEsol single point, in our DFT code, 3 runs (60 to 200 atoms): 22 to 54 s each on one H200.", "RPBE relaxation of a bulk crystal, in our DFT code (4 atoms): 18 s on 16 vCPUs (AMD EPYC).", "RPBE single point, in our DFT code, 3 runs (60 to 200 atoms): 19 to 76 s each on one H200.", "r²SCAN transmission in our DFT code, 2 runs (296 atoms): 108 to 129 s each on one H200.", "PBEsol transmission in our DFT code, 2 runs (296 atoms): 107 to 488 s each on one H200.", "LAK transmission in our DFT code (296 atoms): 143 s on one H200."]}